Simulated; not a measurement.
{"subject": "Segregation of Mo to the coincidence interface of Rh(111) with TiN(001)", "series": ["Guests at the coincidence interface of Rh(111) with TiN(001), in which the guest changes", "Mo at the interfaces of Rh (fcc), in which the other material or the faces that meet changes"], "method": "Plane-wave PAW r²SCAN, at a cutoff of 510 eV, with no spin–orbit coupling, zero-point energy or entropy. The periodic cell has 184 sites and one guest for every 1.00 nm² of the interface, 9.7 Å from its images. Its size is fixed, and its second interface, whose atoms are held, is 13.3 Å away across the Rh. The learned potential PET-MAD proposed forms at the interface from 47 starts. r²SCAN relaxed 7 of those forms, mostly the likeliest to be lowest. The perfect crystal, in a cell of 108 sites, was searched likewise. The starts had the guest both on sites and in holes, and an atom that it replaces goes to the perfect crystal. A guest beside a vacancy wasn't tried, and a large one may lie lower there. Nor was it tried on the sites of the TiN or inside that, where it may lie lower. Relaxations ran to 0.015 eV/Å, looser than the program's default, on 4 k-points with a Gaussian smearing of 0.25 eV. Each energy is a single point on 25 k-points, at a smearing of 0.15 eV, with a search for lower electronic states, extrapolated to no smearing. In those the program solves a few k-points and interpolates to the rest, which isn't its default, and the search's trials take a coarser mesh. The other cells' meshes are about as dense. The other methods are such single points on r²SCAN's lowest structures, scaled to their own volume of Rh: PBEsol (480 eV, lengths × 0.9943) and RPBE (480 eV, lengths × 1.0142). Neighbours are an element's atoms up to 1.25 times as far as its nearest. A segregation energy is a form's energy less that of the guest's lowest form in the perfect crystal, so a negative one means that the interface binds it. Whether the guest would dissolve or precipitate isn't tested.", "known_errors": "In our tests on 6 cases at interfaces, twice the area moved the lowest segregation energy by 0.04 eV on average (8% of the mean size, and at most 0.11 eV), and the change in the work of separation by 0.07 eV on average (8% of the mean size, and at most 0.18 eV). Harder searches on other potentials found a form over 0.05 eV lower, in the bulk or at the interface, in none of 20 random cases, and on the faces in 4 of 20. None of those tests had a compound wire or SiO2. ", "lab_check": "Too few measurements could be compared to pass or fail our segregation energies at interfaces. Against the only one, a loosely measured enthalpy at Al's interface with Al₂O₃, r²SCAN bound the guest too weakly, by 57% of the measured size.", "clean_interface": {"method": "r²SCAN", "surface_cells_of_wire_and_partner": [16, 11], "angle_between_their_shortest_lattice_vectors_deg": 4.3, "wire_strain_percent": 0, "partner_principal_strains_percent": [2.4, -0.8], "wire_thickness_A": 13.3, "partner_thickness_A": 8.7, "wire_atoms_in_a_full_layer": 16, "wire_atoms_added_at_the_interface": 0, "wires_outer_layers": [{"atoms": 16, "spacing_from_the_partners_first_layer_A": 2.33}], "pairs_across_the_interface": {"Rh-N": {"shortest_A": 2.12, "within_2.56_A": {"pairs_per_nm2": 5.0, "mean_A": 2.19}}, "Rh-Ti": {"shortest_A": 2.45, "within_3.62_A": {"pairs_per_nm2": 45.0, "mean_A": 2.95}}}, "work_of_separation_J_m2": 2.17, "work_of_parting_one_layer_within_the_wire_J_m2": 3.82, "found_by": "learned potentials' searches over translations and the number of the wire's atoms, with the lowest forms relaxed in r²SCAN. The orientation and termination were chosen, and the interface was kept sharp."}, "in_the_perfect_crystal": [{"form": "in place of Rh", "r²SCAN": {"site_without_the_guest": {"neighbours": "12 Rh at a mean 2.69 Å", "Voronoi_volume_A3": 13.7}, "guest_to_neighbours_A": {"Rh": [2.67, 2.67, 2.67, 2.67, 2.67, 2.67, 2.67, 2.67, 2.67, 2.67, 2.67, 2.67]}, "guest_Voronoi_volume_A3": 13.5, "largest_move_of_the_host_A": 0.03, "guest_Bader_charge_e": 1.08, "guest_Hirshfeld_moment_muB": 0.0}, "PBEsol": {"guest_Hirshfeld_moment_muB": 0.0}, "RPBE": {"guest_Hirshfeld_moment_muB": 0.0}}], "at_the_interface": [{"form": "in place of Rh, 3.3 Å from the plane", "such_places_per_nm2": 1.0, "r²SCAN": {"site_without_the_guest": {"neighbours": "12 Rh at a mean 2.71 Å", "Voronoi_volume_A3": 14.1}, "guest_to_neighbours_A": {"Rh": [2.61, 2.61, 2.66, 2.67, 2.67, 2.67, 2.68, 2.71, 2.72, 2.73, 2.79, 2.82]}, "guest_Voronoi_volume_A3": 13.8, "largest_move_of_the_host_A": 0.04, "guest_Bader_charge_e": 1.08, "guest_Hirshfeld_moment_muB": 0.0, "segregation_energy_eV": -0.11}, "PBEsol": {"guest_Hirshfeld_moment_muB": 0.0}, "RPBE": {"guest_Hirshfeld_moment_muB": 0.0}}, {"form": "in place of Rh, 3.4 Å from the plane", "such_places_per_nm2": 1.0, "r²SCAN": {"site_without_the_guest": {"neighbours": "12 Rh at a mean 2.70 Å", "Voronoi_volume_A3": 13.8}, "guest_to_neighbours_A": {"Rh": [2.64, 2.64, 2.66, 2.66, 2.67, 2.67, 2.68, 2.69, 2.7, 2.7, 2.71, 2.76]}, "guest_Voronoi_volume_A3": 13.6, "largest_move_of_the_host_A": 0.06, "guest_Bader_charge_e": 1.09, "guest_Hirshfeld_moment_muB": 0.0, "segregation_energy_eV": -0.07}}, {"form": "in place of Rh, 3.2 Å from the plane (the roomiest site)", "such_places_per_nm2": 1.0, "r²SCAN": {"site_without_the_guest": {"neighbours": "12 Rh at a mean 2.73 Å", "Voronoi_volume_A3": 14.4}, "guest_to_neighbours_A": {"Rh": [2.63, 2.64, 2.65, 2.66, 2.66, 2.68, 2.69, 2.73, 2.74, 2.75, 2.77, 2.81]}, "guest_Voronoi_volume_A3": 13.9, "largest_move_of_the_host_A": 0.13, "guest_Bader_charge_e": 1.08, "guest_Hirshfeld_moment_muB": 0.0, "segregation_energy_eV": -0.05}}, {"form": "in place of Rh, 3.4 Å from the plane", "such_places_per_nm2": 1.0, "r²SCAN": {"site_without_the_guest": {"neighbours": "12 Rh at a mean 2.70 Å", "Voronoi_volume_A3": 13.9}, "guest_to_neighbours_A": {"Rh": [2.61, 2.62, 2.63, 2.63, 2.67, 2.68, 2.68, 2.69, 2.69, 2.7, 2.76, 2.84]}, "guest_Voronoi_volume_A3": 13.6, "largest_move_of_the_host_A": 0.05, "guest_Bader_charge_e": 1.08, "guest_Hirshfeld_moment_muB": 0.0, "segregation_energy_eV": -0.03}}, {"form": "in place of Rh, 3.3 Å from the plane", "such_places_per_nm2": 1.0, "r²SCAN": {"site_without_the_guest": {"neighbours": "12 Rh at a mean 2.71 Å", "Voronoi_volume_A3": 14.1}, "guest_to_neighbours_A": {"Rh": [2.62, 2.64, 2.65, 2.66, 2.67, 2.69, 2.69, 2.72, 2.72, 2.73, 2.75, 2.78]}, "guest_Voronoi_volume_A3": 13.8, "largest_move_of_the_host_A": 0.08, "guest_Bader_charge_e": 1.07, "guest_Hirshfeld_moment_muB": 0.0, "segregation_energy_eV": -0.03}}, {"form": "in place of Rh, 3.3 Å from the plane", "such_places_per_nm2": 1.0, "r²SCAN": {"site_without_the_guest": {"neighbours": "12 Rh at a mean 2.72 Å", "Voronoi_volume_A3": 14.2}, "guest_to_neighbours_A": {"Rh": [2.61, 2.63, 2.64, 2.66, 2.68, 2.68, 2.71, 2.72, 2.75, 2.77, 2.78, 2.78]}, "guest_Voronoi_volume_A3": 13.9, "largest_move_of_the_host_A": 0.06, "guest_Bader_charge_e": 1.07, "guest_Hirshfeld_moment_muB": 0.0, "segregation_energy_eV": -0.02}}, {"form": "in place of Rh, 3.4 Å from the plane (the tightest site)", "such_places_per_nm2": 1.0, "r²SCAN": {"site_without_the_guest": {"neighbours": "12 Rh at a mean 2.68 Å", "Voronoi_volume_A3": 13.6}, "guest_to_neighbours_A": {"Rh": [2.64, 2.65, 2.65, 2.66, 2.66, 2.66, 2.67, 2.67, 2.67, 2.7, 2.71, 2.72]}, "guest_Voronoi_volume_A3": 13.5, "largest_move_of_the_host_A": 0.08, "guest_Bader_charge_e": 1.09, "guest_Hirshfeld_moment_muB": 0.0, "segregation_energy_eV": -0.01}}], "lowest_form": {"segregation_energy_eV": {"r²SCAN": -0.11, "PBEsol": -0.15, "RPBE": -0.11}, "agreement": "The methods agree on the sign. In r²SCAN, PBEsol and RPBE the interface binds the guest. They span 0.04 eV, or 27% of the largest."}, "cohesion": {"method": "The cell is parted between its two materials by 13 Å of vacuum, with a dipole correction, and relaxed. The change in the work of separation is the guest's energy on the faces less that in its lowest form at the interface (Rice and Wang's measure), so a positive one strengthens it and a negative one embrittles it. This is ideal brittle parting, with no plasticity, and it matters only as far as the guest gathers there. r²SCAN relaxed 3 of the potential's forms on the faces. The two materials stay joined at the cell's second interface.", "lab_check": "This sort missed its lab check, of the sign of a guest's effect on adhesion. With the guest in the lowest form that counted on either face, r²SCAN (in some cases r²SCAN+rVV10) had the right sign in 12 of 13 cases where it lowers a measured adhesion, and in 6 of 11 where it raises one (3 of 11 before we found values on oxides' faces unsound, and stopped counting them). With the guest kept on the wire's face those were 9 of 13 and 9 of 11. Most of the measurements are loose, and a bare face can be far more reactive than a real one.", "doubts": ["Some of these results are doubtful; see the notes after them."], "with_the_guest_on_the_face_of_the_wire": {"form": "in place of Rh, 2.1 Å beneath the outermost plane of the face of Rh", "r²SCAN": {"site_without_the_guest": {"neighbours": "12 Rh at a mean 2.68 Å", "Voronoi_volume_A3": 13.5}, "guest_to_neighbours_A": {"Rh": [2.59, 2.59, 2.6, 2.65, 2.65, 2.66, 2.66, 2.66, 2.67, 2.73, 2.74, 2.75]}, "guest_Voronoi_volume_A3": 13.3, "largest_move_of_the_host_A": 0.04, "guest_Bader_charge_e": 1.13, "guest_Hirshfeld_moment_muB": 0.03, "change_in_work_function_eV": -0.04, "segregation_energy_eV": -0.31}, "PBEsol": {"guest_Hirshfeld_moment_muB": 0.0}, "RPBE": {"guest_Hirshfeld_moment_muB": 0.0}, "change_in_work_of_separation_eV_per_guest": {"r²SCAN": -0.21, "PBEsol": -0.15, "RPBE": -0.19}, "at_this_coverage": {"r²SCAN": {"J_m2": -0.03, "percent_of_the_clean_work": -1.5}}, "agreement": "The methods agree on the sign. In r²SCAN, PBEsol and RPBE it lowers the work of separation of the interface. They span 0.06 eV, or 29% of the largest."}, "with_the_guest_on_the_face_of_the_other_material": {"form": "added, 1.8 Å beyond the outermost plane of the face of TiN", "r²SCAN": {"guest_to_neighbours_A": {"N": [1.89]}, "largest_move_of_the_host_A": 0.12, "guest_Bader_charge_e": -0.08, "guest_Hirshfeld_moment_muB": 1.92, "change_in_work_function_eV": 0.01, "segregation_energy_eV": 5.11}, "PBEsol": {"guest_Hirshfeld_moment_muB": 1.21}, "RPBE": {"guest_Hirshfeld_moment_muB": 1.59}, "change_in_work_of_separation_eV_per_guest": {"r²SCAN": 5.22, "PBEsol": 5.69, "RPBE": 5.12}, "at_this_coverage": {"r²SCAN": {"J_m2": 0.84, "percent_of_the_clean_work": 38.5}}, "agreement": "The methods agree on the sign. In r²SCAN, PBEsol and RPBE it raises the work of this parting, which isn't the easiest. They span 0.57 eV, or 10% of the largest."}, "notes_on_the_results": {"doubts": ["In r²SCAN, on the faces, the cell without the guest is magnetic, which may be an artefact."]}}, "structure": {"about": "The lowest form at the interface, relaxed in r²SCAN, in Å, from the guest outwards. The interface is normal to z.", "cell": [[-2.687, 9.309, 0.0], [-10.749, 0.0, 0.0], [0.408, 1.382, 21.998]], "atoms": "Mo 0.00 0.00 0.00; Rh -1.30 -2.27 0.00; Rh 1.40 -0.79 2.06; Rh -2.66 0.03 -0.02; Rh -1.32 2.32 0.05; Rh 2.66 0.04 -0.22; Rh 1.35 -2.31 -0.12; Rh 1.31 2.33 -0.17; Rh -1.33 0.80 -2.23; Rh 0.00 -1.52 -2.26; Rh 0.08 1.54 2.25; Rh 1.31 0.79 -2.33; Rh -1.41 -0.74 2.33; Rh 2.70 1.56 1.97; Rh -2.66 -1.51 -2.27; Rh 2.66 -1.53 -2.36; Rh -0.02 3.12 -2.33; Rh -0.01 -3.09 2.37; Rh -2.78 1.61 2.32; Ti 0.43 -0.88 4.41; Rh 4.02 -0.77 1.96; Rh 2.75 -3.09 2.00; Rh 0.03 -4.60 0.00; Rh 1.39 3.91 1.98; Rh -2.76 -3.12 2.03; Rh 4.03 -2.30 -0.23; Rh 0.00 4.64 -0.15; Rh -4.02 -2.31 -0.19; Rh -1.32 -3.85 -2.25; Rh -4.10 -0.80 2.04; Rh -4.02 2.35 -0.10; Rh 4.03 2.33 -0.21; Rh -4.00 0.81 -2.28; Rh -2.66 3.13 -2.24; N 0.78 1.24 4.45; Rh 1.33 -3.86 -2.30; Rh -1.29 3.88 2.34; Rh -1.31 -0.75 -4.48; Rh 2.67 3.11 -2.36; Rh 4.03 0.79 -2.36; N -1.64 -0.48 4.48; Rh 0.00 1.57 -4.54; Rh 1.34 -0.76 -4.57; Ti -1.29 1.67 4.45; Ti 2.92 0.73 4.29; N 2.52 -1.32 4.55; Rh -5.37 0.00 -0.20; Rh -2.70 -4.65 -0.16; N 0.07 -3.00 4.48; Rh -2.66 1.59 -4.47; Ti -2.04 -2.58 4.38; Rh 0.03 -3.09 -4.56; Rh 2.68 1.58 -4.56; Ti 1.22 3.31 4.37; Ti -3.76 0.00 4.36; N -0.92 3.79 4.46; N -3.34 2.07 4.45; Rh 4.04 3.88 2.01; Ti 2.16 -3.43 4.37; Rh -5.41 1.54 2.03; Rh -4.09 3.89 2.06; Rh -2.65 -3.07 -4.45; Rh -4.00 -0.75 -4.46; Rh -4.01 -3.86 -2.34; Rh 4.01 -3.86 -2.36; Rh 5.38 -1.53 -2.35; Rh 4.01 -0.75 -4.53; Rh -1.34 3.90 -4.55; Rh 1.33 3.90 -4.55; Rh 2.68 -3.08 -4.59; N 3.26 2.93 4.56; Ti 4.60 -1.76 4.24; Rh 5.38 -3.09 1.98; N -4.09 -2.15 4.61; N 0.43 -0.88 6.54; Rh -5.36 3.12 -2.32; Ti 0.81 1.23 6.56; N 4.95 0.38 4.57; Rh 0.00 0.00 -6.78; Ti -3.02 4.21 4.39; Ti -1.65 -0.47 6.58; N -1.28 1.66 6.54; Rh 5.38 -4.62 -0.22; Rh -2.65 0.04 -6.61; Rh -3.99 3.91 -4.45; Ti 2.52 -1.31 6.57; Rh -5.37 1.57 -4.48; Rh 4.03 3.90 -4.49; Rh -1.32 -2.30 -6.69; N 2.88 0.81 6.54; Ti 0.06 -3.00 6.58; Rh 1.35 2.37 -6.74; Rh 2.70 0.05 -6.75; Rh -1.36 2.33 -6.78; N 4.23 -3.85 4.58; N -2.02 -2.57 6.56; Rh 1.35 -2.32 -6.83; N 1.17 3.35 6.52; Ti -5.46 2.60 4.35; N -3.72 -0.03 6.55; Ti -0.92 3.79 6.57; Rh 5.35 -3.08 -4.51; Ti -3.37 2.08 6.59; N 2.15 -3.42 6.54; Ti 3.26 2.92 6.56; Ti -4.09 -2.13 6.58; Rh -4.01 -2.31 -6.58; Rh -4.00 2.37 -6.59; Rh 4.02 2.35 -6.68; Rh 4.03 -2.27 -6.77; Rh 0.00 -4.64 -6.77; N 4.59 -1.73 6.58; Ti 4.95 0.39 6.57; N -5.07 4.64 4.59; N -2.99 4.20 6.55; Rh -2.66 -4.62 -6.57; Rh -5.36 0.02 -6.62; Rh 2.70 -4.62 -6.77; Ti 4.24 -3.85 6.56; Ti 6.31 -4.22 4.28; Ti 0.43 -0.85 8.66; N 0.80 1.24 8.69; N -5.43 2.51 6.56; N -1.64 -0.45 8.71; Ti -1.28 1.68 8.65; N 3.61 5.04 6.59; Rh 1.40 0.85 -8.91; N 2.51 -1.31 8.71; Ti 2.88 0.79 8.68; N 0.07 -2.99 8.71; Rh -1.31 0.76 -9.09; Rh 0.02 -1.62 -9.12; Rh -2.69 -1.51 -8.76; Ti -2.01 -2.57 8.71; Ti 1.17 3.34 8.63; Rh 0.05 3.13 -8.90; Ti -3.72 -0.03 8.71; N -0.92 3.79 8.69; Ti -5.07 4.63 6.61; Ti 2.14 -3.40 8.66; N -3.36 2.09 8.72; Rh 2.73 -1.40 -9.09; Rh -4.00 0.80 -8.72; Rh 5.36 -4.62 -6.70; N 3.25 2.92 8.71; Rh -1.42 -3.85 -8.96; N -4.08 -2.16 8.75; Rh -2.73 3.10 -9.07; Rh 4.14 0.85 -9.03; Rh 1.38 -3.95 -9.07; Ti 4.60 -1.74 8.72; Rh 2.73 3.19 -9.09; N 4.95 0.38 8.73; Ti -2.99 4.19 8.69; Rh -4.00 -3.84 -8.72; N 4.22 -3.85 8.71; Rh 5.46 -1.51 -8.84; Ti -5.43 2.50 8.71; Rh 4.06 -3.75 -9.11; Rh -5.34 3.14 -8.70; Ti 3.61 5.04 8.72; N 0.43 -0.83 10.77; Ti 0.78 1.30 10.82; N -1.27 1.69 10.78; Ti -1.61 -0.48 10.86; N -5.06 4.62 8.76; Ti 2.50 -1.31 10.80; N 2.88 0.76 10.78; N 1.16 3.35 10.65; Ti 0.10 -3.02 10.82; N -1.99 -2.55 10.80; N -3.72 -0.04 10.75; N 2.14 -3.38 10.76; Ti -0.87 3.80 10.81; Ti -3.31 2.07 10.90; Ti 3.19 2.89 10.82; Ti -4.11 -2.10 10.91; N 4.58 -1.78 10.80; Ti 4.93 0.42 10.85; N -2.96 4.22 10.81; Ti 4.21 -3.92 10.81; N -5.46 2.48 10.83; N 3.59 5.01 10.82; Ti -5.09 4.63 10.89"}, "run_times": ["relaxations with the learned potential PET-MAD, which propose the guest's sites, 3 runs (108 to 184 atoms): 95 to 361 s each on 16 vCPUs (AMD EPYC).", "r²SCAN relaxation, 4 runs (108 to 109 atoms): 101 to 615 s each on 8 vCPUs (AMD EPYC, Intel Xeon).", "r²SCAN single point, with a search for lower electronic states, in the DFT code, 2 runs (108 to 184 atoms): 35 to 170 s each on one H200.", "r²SCAN single point, with a search for lower electronic states, in the DFT code, 9 runs (108 to 184 atoms): 342 to 4,171 s each on 16 vCPUs (AMD EPYC, Intel Xeon, Intel Xeon Platinum 8259CL).", "PBEsol stresses of the perfect crystal, for its lattice, in the DFT code (1 atoms): 6 s on 16 vCPUs (AMD EPYC).", "PBEsol single point, with a search for lower electronic states, in the DFT code, 3 runs (108 to 184 atoms): 22 to 42 s each on one H200.", "PBEsol single point, with a search for lower electronic states, in the DFT code, 4 runs (108 to 185 atoms): 25 to 49 s each on one H100.", "RPBE stresses of the perfect crystal, for its lattice, in the DFT code (1 atoms): 5 s on 16 vCPUs (AMD EPYC).", "RPBE single point, with a search for lower electronic states, in the DFT code, 4 runs (108 to 184 atoms): 22 to 46 s each on one H200.", "r²SCAN relaxation, 11 runs (184 to 185 atoms): 262 to 700 s each on 16 vCPUs (AMD EPYC, Intel Xeon, Intel Xeon 6975P-C).", "RPBE single point, with a search for lower electronic states, in the DFT code, 3 runs (184 to 185 atoms): 40 to 52 s each on one H100.", "r²SCAN relaxation (184 atoms): 18 s on one H200.", "r²SCAN relaxation, 3 runs (184 to 185 atoms): 22 to 54 s each on one H100.", "r²SCAN single point, with a search for lower electronic states, in the DFT code, 3 runs (184 to 185 atoms): 93 to 156 s each on one H100."]}